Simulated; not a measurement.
{"formula": "Hf2Ag", "space_group": "I4/mmm", "property": "dilute substitutional solute", "of": {"solute": "In"}, "method": {"name": "r²SCAN supercell, relaxed in a fixed cell and corrected for its strain", "program": "dft", "known_error": "In pure non-magnetic metals, plain r²SCAN missed 22 measured heats of solution by 0.13 eV on average and up to 0.5, 32 changes of volume by 0.6 Å³ and up to 3.8, with transition metals' the worst, and 18 bindings with a vacancy by 0.07 eV and up to 0.2, and all three heats at saturation were 0.3 to 0.7 eV too high; no compound was checked."}, "notes": ["One atom of In took the place of one of Ag or Hf in a supercell of 54 atoms that repeats every 9.6 Å, and the atoms were relaxed in the fixed cell. Each of two unlike sites was calculated.", "The values leave out spin–orbit coupling."], "structure": {"cell": {"a": 3.206, "c": 11.943}, "sites": [["Hf", "4e", 0, 0, 0.3353], ["Ag", "2a", 0, 0, 0]], "relaxed_in": "r²SCAN", "starting_structure": "a calculated one from the Materials Project"}, "values": {"replaces": "Ag", "heat_of_solution_from_its_element_eV": -0.61, "chemical_potential_of_the_replaced_atom_for_that_heat_from_its_element_eV": -0.32, "heat_of_solution_at_saturation_eV": 0.05, "change_of_volume_Å3_per_solute_atom": 5.7}, "ground_state": {"method": "r²SCAN", "program": "dft", "energy_above_hull_meV_per_atom": 0, "magnetic_order": "none"}, "notes_on_the_results": {"notes": ["Its heat of solution on Ag is −0.61 eV, counted from tetragonal In (space group I4/mmm), so dissolving it gives off heat. That is for the growth of the host that favours the solute most, with a chemical potential, counted from the element at 0 K, of −0.32 eV for Ag, in equilibrium with elemental Hf. The heat would be 0.09 eV on Hf, in the growth that favours each. So those differences needn't be site preferences. The In prefers the site of Ag to that of Hf by 0.80 eV where the host is grown poorest in Ag, and the site of Ag to that of Hf by 0.51 eV where it is poorest in Hf. At saturation the heat on Ag is 0.05 eV, with chemical potentials, counted from the elements at 0 K, of −0.47 eV for In and −0.12 eV for Ag, in equilibrium with solid Hf₂In (structure by analogy). That heat depends on how stable solid Hf₂In really is, for which only a predicted structure was used. The higher the heat at saturation, the less dissolves.", "With the In on Ag, relaxing moves the nearest atoms: 8 Hf by 0.04 Å outwards; 4 Ag by 0.01 Å inwards. The In stays on the site, and as nearest neighbours has 8 Hf at 3.04 Å and 4 Ag at 3.19 Å. By the cell's stress and the host's bulk modulus, each atom of In would swell the crystal by 5.7 Å³, or 28% of a mean atom's volume. This state has no moments, and no run started with one on the solute.", "On Hf the In would change the volume by −1.8 Å³, and has 4 Ag at 2.99 Å and 8 Hf at 3.07 to 3.20 Å.", "No site between the atoms was calculated. Each cell was relaxed again after the In had been pushed 0.3 Å off its place, so that no symmetry could hold it. That gained no more than 0.02 eV. A lower form may still have been missed. Zero-point motion and the entropy of vibrations are left out."]}, "run_times": {"this_property": ["Choice of a supercell: 3 s on 16 vCPUs (AMD EPYC).", "r²SCAN single point, 3 runs (3 atoms, 2,700 k-points): 12 to 16 s each on 4 vCPUs, summing to 41 s.", "r²SCAN single point, 4 runs (54 atoms): from 51 s (3×3×3 k-mesh, spin-polarised) to 3.0 min (150 k-points) on 16 vCPUs (AMD EPYC), summing to 7.3 min.", "r²SCAN relaxation in a fixed cell, 6 runs (54 atoms, 3×3×3 k-mesh): from 32 s (4 steps) to 3.6 min (5 steps) on 16 vCPUs (AMD EPYC), summing to 10 min.", "Together these used 4.7 vCPU-hours.", "Its runs, timed or not, include those on the perfect crystal, but not any shared ones behind its elements' energies and its competing phases."]}}